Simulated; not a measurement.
{"material": "amorphous Si₇₀B₁₅La₁₅ oxide", "nominal_atomic_percent": {"B": 5.26, "La": 5.26, "O": 64.91, "Si": 24.56}, "how_its_cells_were_made": "The learned potential PET-MAD-S 1.6 cooled 6 melts of about 98 atoms (starting temperature 4100 to 4400 K) at 110 to 120 K/ps, with its pressure corrected to DFT's, to 45% of their starting temperature, and then to 300 K in a few ps. VASP, in r²SCAN+rVV10 without spin, then relaxed each glass's atoms and volume at 0 K. Springs kept the hot anions from pairing. So fast a quench leaves more disorder than a real glass has, and the composition may really crystallise or unmix.", "caution": "Some of these results are doubtful; see the notes after them.", "cells": 6, "density": {"method": "The volume that VASP's r²SCAN+rVV10 gave after the learned potential's quench.", "known_error": "It was 4% from the measured density (root mean square) in 45 oxide glasses and dense films.", "g_per_cm3": 2.97}, "thermal_conductivity": {"method": "Calculated by the harmonic theory of Allen and Feldman, in r²SCAN+rVV10 without spin, by our plane-wave PAW DFT code. That relaxed each cell's atoms again at its volume, to 0.003 eV/Å, and found its force constants by perturbation theory, at 500 eV and Γ. They were interpolated to 4×4×4 wavevectors, with the long-ranged forces of the Born charges. A mode's diffusivity sums its couplings to the others by the heat flux, and we gave that sum's delta function a Gaussian's standard deviation of 1.4 to 1.5 meV, which is four spacings of the lower half of the modes. The modes have Bose–Einstein statistics, and the structure is frozen at every temperature. Anharmonicity, the long free paths of sound waves, any electrons' heat and a film's interfaces are left out.", "known_error": "It usually reads low, and it failed its check on films. For about 55 bulk oxide glasses at room temperature, it gave a median 0.8 of the measured value, and 0.65 to 1.1 for eight in ten. About a quarter of those were measured as diffusivities, which we multiplied by our own heat capacities. For 19 oxide and nitride films the median was 0.8 too, but that range was 0.5 to 1.6, and it predicted the changes between one laboratory's films no better than assuming none. In–Zn and In–Ga–Zn oxides read 0.45 to 0.75, and no oxide of Hf or Zr could be checked. Other temperatures are nearly unchecked, and the cold values can be much lower still, as Si₃N₄'s was at 100 K.", "numerical_tests": "In tests on three to fourteen oxide cells each, other k-points, a higher cutoff or HSE06 moved the value at 300 K by under 2%. Twice the atoms moved Al₂O₃'s by 2%, and SiO₂'s by −1 ± 8%. VASP's force constants, with our own sum, agreed within 3% in two cells.", "cautions": ["Some of these results are doubtful; see the notes after them."], "at_300_k_w_per_m_k": 0.734, "its_standard_error_over_the_cells": 0.02, "by_cell_at_300_k_w_per_m_k": {"1": 0.673, "2": 0.767, "3": 0.754, "4": 0.787, "5": 0.652, "6": 0.772}, "thermal_diffusivity_at_300_k_mm2_per_s": 0.408, "by_temperature_w_per_m_k": {"100 K": 0.376, "150 K": 0.512, "200 K": 0.609, "250 K": 0.68, "300 K": 0.734, "400 K": 0.809, "500 K": 0.856, "600 K": 0.888}, "notes_on_the_results": {"cautions": ["In cells 1 and 3, some interpolated modes away from Γ are imaginary, and are left out."]}}, "minimum_thermal_conductivity": {"method": "Cahill and Pohl's formula, for comparison, with the speeds of sound from Voigt's averages of VASP's r²SCAN+rVV10 elastic constants. For those a learned potential proposed how the ions follow a strain.", "known_error": "For about 75 oxides and nitrides, the value at 300 K was a median 1.0 times the measured one, and 0.7 to 1.6 for eight in ten. Such cells' Young's moduli average about a fifth under the measured ones, so the speeds are probably a tenth low.", "longitudinal_and_transverse_speeds_km_per_s": [5.26, 3.02], "at_300_k_w_per_m_k": 0.96, "at_high_temperature_w_per_m_k": 1.1}, "thermodynamics": {"method": "Our harmonic sums over the same r²SCAN+rVV10 modes of our DFT code, at constant volume.", "known_error": "They weren't checked against measurements. They leave out anharmonicity, expansion, the glass transition and the configurational entropy.", "heat_capacity_j_per_g_k": {"100 K": 0.235, "150 K": 0.355, "200 K": 0.454, "250 K": 0.536, "300 K": 0.605, "400 K": 0.711, "500 K": 0.783, "600 K": 0.833}, "vibrational_entropy_at_300_k_j_per_k_and_mole_of_atoms": 15.5, "zero_point_energy_mev_per_atom": 101.0}, "vibrations": {"method": "Our sums over the same harmonic r²SCAN+rVV10 modes and Allen–Feldman diffusivities of our DFT code, with the cells pooled. A participation ratio is 1 where all atoms share a mode's energy equally.", "known_error": "They weren't checked against measurements. In four cells of various glasses, VASP's wavenumbers agreed within about 5 cm⁻¹ (root mean square). So small a cell describes the lowest band poorly, and overstates a localised mode's participation ratio.", "columns": ["per cent of the modes", "their mean diffusivity in mm²/s", "per cent of the conductivity at 300 K", "their mean participation ratio at Γ", "per cent of the infrared intensity at Γ, by the Born charges of every cell"], "by_wavenumber_per_cm": {"0 to 100": [7.8, 0.687, 21.3, 0.26, 0.4], "100 to 200": [13.1, 0.525, 26.6, 0.41, 1.7], "200 to 300": [11.6, 0.419, 17.4, 0.43, 2.1], "300 to 400": [12.1, 0.377, 14.6, 0.44, 4.5], "400 to 500": [11.5, 0.31, 9.9, 0.42, 9.3], "500 to 600": [6.1, 0.214, 3.1, 0.33, 3.6], "600 to 700": [5.2, 0.236, 2.3, 0.28, 3.4], "700 to 800": [5.8, 0.221, 1.9, 0.26, 4.1], "800 to 900": [4.1, 0.109, 0.5, 0.17, 6.0], "900 to 1000": [5.6, 0.11, 0.5, 0.14, 15.6], "1000 to 1100": [7.6, 0.203, 1.0, 0.19, 26.1], "1100 to 1200": [5.4, 0.215, 0.6, 0.15, 9.6], "1200 to 1300": [1.6, 0.134, 0.1, 0.06, 4.1], "1300 to 1400": [1.3, 0.108, 0.0, 0.04, 5.2], "1400 to 1500": [1.0, 0.118, 0.0, 0.03, 3.5], "1500 to 1600": [0.1, 0.048, 0.0, 0.02, 0.3], "2000 to 2100": [0.1, 0.027, 0.0, 0.02, 0.7]}}, "dielectric_response": {"method": "Perturbation theory in r²SCAN+rVV10 by our DFT code, on a shifted 2×2×2 mesh, with the ions' part from the harmonic modes at Γ. One soft mode can dominate that part in a cell, so these are medians over every cell.", "known_error": "These weren't themselves checked against measurements. In 356 oxide cells both constants were a median 2% above those of a method in VASP, whose static constant erred by about 25% against measured oxides. That one was 1.6 to 1.8 times too high for five of nine films with much La or Zr, and only 0.4 to 0.6 of the four highest measured constants, those of Nb₂O₅, SrTa₂O₆, LaLuO₃ and a bismuth borate.", "electronic_dielectric_constant": 2.49, "static_dielectric_constant": 6.07, "mean_born_charges_e": {"B": 2.26, "La": 3.8, "O": -1.73, "Si": 3.29}}, "notes_on_the_results": {"caution": ["In these cells, as last relaxed in r²SCAN+rVV10 by our DFT code, boron has only two neighbours within 2 Å at 2 of 31 sites. The learned potential's fast quench often leaves such atoms, which a real glass needn't have. In r²SCAN+rVV10, cells with them typically have a harmonic mode at 1,800 to 2,100 cm⁻¹, which cells without them lack."]}, "run_times": ["r²SCAN+rVV10 relaxation, perturbation theory with a field and Allen–Feldman sums in our DFT code, 6 runs (97 to 102 atoms): 260 to 566 s each on 16 vCPUs (AMD EPYC)."]}